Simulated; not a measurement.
{"formula": "CoNi14Ir", "space_group": "Amm2", "property": "relaxed structure and formation energy", "method": {"name": "r²SCAN", "program": "dft", "known_error": "On magnetic metals in our tests, it missed measured formation enthalpies by 0.08 eV per atom and volumes by 2% on average. Its competing phases and elements may have used any of our builds. Put on one zero, their energies agreed within 0.13 meV per atom in nine of ten, but about one magnetic run in fifty ended in another state."}, "notes": ["A learned potential took the relaxation's first steps, and DFT finished it. No distortion of lower symmetry was looked for, except any that an order of spins or orbitals brings, so the crystal may be unstable against one.", "The values with spin–orbit coupling rest on a further run, with no atom moved and the spins started along c. All the others leave it out.", "The hull is built from a list of measured and predicted phases of these elements, in the same method. Most of those were relaxed by a learned potential and then loosely by DFT, which in a few left the potential's cell as it was.", "In our tests the cohesive energies of 22 transition metals missed by 0.4 eV per atom on average, and a compound carries its elements' errors in proportion.", "The states at the Fermi level are averaged over about 0.1 eV.", "A label such as Ni1 counts that element's sites, in the structure's order.", "The formation energy is relative to ferromagnetic fcc Co (lower in r²SCAN than its usual form), ferromagnetic fcc Ni and fcc Ir.", "Our list of phases has no other structure of this formula, so none was compared.", "r²SCAN puts the magnetic metals Cr, Fe and Co too low in energy beside many of their compounds, so one that has been made can seem unstable, most of all where that element is among its competing phases. In our tests, the formation energies of CoSb, Co₂P, Zr₂Co, HfCo₂, FeGe, FeSi and Cr₃Si lay about 0.1 to 0.2 eV per atom above measured ones, but those of Pt's alloys with Cr or Fe (CrPt₃, FePt, FePt₃ and Fe₃Pt) lay about as far below.", "r²SCAN can give a metal moments that are too large, or that the real one lacks, and can choose the wrong order."], "structure": {"cell": {"a": 8.119, "b": 4.961, "c": 8.628}, "sites": [["Co", "2a", 0, 0, 0], ["Ni", "2b", 0.5, 0, 0.1676], ["Ni", "2b", 0.5, 0, 0.6686], ["Ni", "4c", 0.2502, 0, 0.8343], ["Ni", "4c", 0.2538, 0, 0.3328], ["Ni", "4d", 0, 0.2488, 0.2482], ["Ni", "4e", 0.5, 0.2497, 0.9174], ["Ni", "8f", 0.2529, 0.2472, 0.0843], ["Ir", "2a", 0, 0, 0.4984]], "relaxed_in": "r²SCAN", "before_relaxation": {"source": "a calculated one from the Alexandria database", "space_group": "Amm2", "cell": {"a": 8.194, "b": 5.025, "c": 8.71}, "sites": [["Co", "2a", 0, 0, 0], ["Ni", "2b", 0.5, 0, 0.1658], ["Ni", "2b", 0.5, 0, 0.6662], ["Ni", "4c", 0.2502, 0, 0.8337], ["Ni", "4c", 0.2535, 0, 0.3321], ["Ni", "4d", 0, 0.2489, 0.2484], ["Ni", "4e", 0.5, 0.2496, 0.9158], ["Ni", "8f", 0.2524, 0.2479, 0.0832], ["Ir", "2a", 0, 0, 0.4987]]}}, "values": {"formation_energy_eV_per_atom": 0.016, "energy_above_hull_meV_per_atom": 22, "cohesive_energy_eV_per_atom": 4.8, "band_gap_eV": 0.0, "states_at_fermi_level_per_eV_per_atom": 1.12, "unenhanced_sommerfeld_coefficient_mJ_per_K2_per_mol_of_atoms": 2.63, "density_g_per_cm3": 10.25, "volume_Å3_per_atom": 10.86, "magnetic_order": "ferromagnetic", "kind_of_order_is_decided_in_this_method": true, "net_moment_μB_per_formula_unit": 12.9, "formation_energy_with_spin_orbit_eV_per_atom": 0.014, "band_gap_with_spin_orbit_eV": 0.0, "states_at_fermi_level_with_spin_orbit_per_eV_per_atom": 1.12, "dimensions_of_bonding": 3, "is_polar": true, "nearest_neighbours_Å": {"Ni–Ni": 2.45, "Co–Ni": 2.47, "Co–Ir": 2.48}, "neighbours": {"Co": "10 Ni (2 at 2.47, 2 at 2.48 and 6 at 2.50 Å) and 2 Ir at 2.48 Å [anticuboctahedron]", "Ni1, Ni2 and Ni6": "12 Ni at 2.45 to 2.50 Å [anticuboctahedron]", "Ni3": "11 Ni (7 at 2.48 and 4 at 2.50 Å) and 1 Co at 2.48 Å [cuboctahedron]", "Ni4": "11 Ni at 2.45 to 2.51 Å and 1 Ir at 2.51 Å [cuboctahedron]", "Ni5": "8 Ni at 2.47 to 2.51 Å, 2 Co at 2.47 and 2.50 Å and 2 Ir at 2.49 Å [anticuboctahedron]", "Ni7": "10 Ni at 2.45 to 2.51 Å, 1 Co at 2.50 Å and 1 Ir at 2.52 Å [cuboctahedron]", "Ir": "2 Co at 2.48 Å and 10 Ni (4 at 2.49, 2 at 2.51 and 4 at 2.52 Å) [anticuboctahedron]"}, "lowest_mixture_of_other_formulas": [{"formula": "CoNi8", "space_group": "I4/mmm", "share_of_atoms": 0.562, "formation_energy_eV_per_atom": -0.007, "structure_is_from": "Alexandria"}, {"formula": "Ni", "share_of_atoms": 0.312}, {"formula": "NiIr", "space_group": "I4_1/amd", "share_of_atoms": 0.125, "formation_energy_eV_per_atom": -0.021, "structure_is_from": "Alexandria"}], "energy_above_that_mixture_meV_per_atom": 22}, "run_times": {"relaxation_and_ground_state": ["The learned potential PET-OMat, first guess at the structure, which DFT may not use (16 atoms): 9 s on 4 vCPUs (AMD EPYC).", "r²SCAN single point, 2 runs (16 atoms): 22 s (256 k-points, light settings) and 57 s (48 k-points, spin-polarised) on 4 vCPUs.", "r²SCAN single point, 58 runs (spin-polarised): from 15 s (16 atoms, 256 k-points, light settings) to 1.7 min (32 atoms, 128 k-points, light settings) on 16 vCPUs, summing to 34 min.", "r²SCAN relaxation, 4 runs (16 atoms, spin-polarised): from 56 s (256 k-points, 5 steps) to 2.7 min (1,296 k-points, 5 steps) on 16 vCPUs, summing to 6.4 min.", "r²SCAN single point with band energies (16 atoms, 1,296 k-points, bands at 223 k-points, spin-polarised): 2.2 min on 16 vCPUs (AMD EPYC).", "r²SCAN single point with density of states (16 atoms, 108 k-points, 864-point k-mesh for the density of states, spin-polarised): 38 s on 16 vCPUs (AMD EPYC).", "r²SCAN+SOC single point with density of states (16 atoms, 108 k-points, 864-point k-mesh for the density of states): 1.8 min on 16 vCPUs (AMD EPYC).", "Together these used 12 vCPU-hours."]}}